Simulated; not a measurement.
{"formula": "U3VSb5", "space_group": "P6_3/mcm", "property": "electric field gradients and quadrupole couplings", "method": {"name": "r²SCAN", "program": "dft", "known_error": "In our tests on 74 crystals, none a known magnet or with a U, 83 quadrupole couplings lay typically 10% from the measured ones, but small ones can be far off, and in four salts with nearly degenerate d orbitals Fe's Mössbauer splittings were mostly 1.6 to 3 times too large."}, "notes": ["The gradients are for atoms at rest. Vzz is the tensor's principal value of largest size. A coupling is the size of eQVzz/h, for the isotope's tabulated quadrupole moment Q (Stone, IAEA, INDC(NDS)-0833, 2021). A site's number counts its element's sites in the structure's order.", "Spin–orbit coupling is left out, which can move the gradients at and beside U and Sb. In our tests it moved some heavy elements' by next to nothing, and Bi's in Bi₂Se₃ by over half.", "The gradients are those of the magnetic state, whose order, uneven filling of the orbitals or slight distortion can give a site a gradient or an asymmetry that the structure's symmetry forbids. Where it makes a site's atoms differ, the largest is given. An NQR line leaves out the hyperfine field of that order, which would split it.", "The remaining notes are on the crystal's structure and ground state.", "A partly filled 5f shell has several states in r²SCAN, and a calculation can end in one that is up to 0.1 eV per atom above the lowest, with another gap and another ranking of the magnetic orders. In our tests, r²SCAN's volumes for metals with moments on uranium ran from 4% too small to 7% too large.", "DFT can miss strong correlation in the 5f bands of uranium, so the real states at the Fermi level may be quite different.", "r²SCAN can give a metal moments that are too large, or that the real one lacks, and can choose the wrong order."], "caution": "Some of these results are doubtful; see the notes after them.", "structure": {"cell": {"a": 9.244, "c": 6.211}, "sites": [["U", "6g", 0.387, 0, 0.25], ["V", "2b", 0, 0, 0], ["Sb", "4d", "1/3", "2/3", 0], ["Sb", "6g", 0.744, 0, 0.25]], "relaxed_in": "r²SCAN", "starting_structure": "a calculated one from the Materials Project"}, "values": {"sites": {"U": {"Vzz_1e21_V_per_m2": null}, "V": {"Vzz_1e21_V_per_m2": -0.88, "asymmetry": 0.0, "isotope": "51V", "quadrupole_coupling_size_MHz": 1.1, "highest_NQR_line_MHz": 0.236}, "Sb1": {"Vzz_1e21_V_per_m2": 28.9, "asymmetry": 0.0, "Vzz_axis": "along c (towards a neighbouring Sb)", "isotope": "121Sb", "quadrupole_coupling_size_MHz": 380, "highest_NQR_line_MHz": 114}, "Sb2": {"Vzz_1e21_V_per_m2": 6.52, "asymmetry": 0.91, "Vzz_axis": "along c", "isotope": "121Sb", "quadrupole_coupling_size_MHz": 85.6, "highest_NQR_line_MHz": 23.0}}}, "ground_state": {"method": "r²SCAN", "program": "dft", "energy_above_hull_meV_per_atom": 0, "magnetic_order": "ferromagnetic"}, "notes_on_the_results": {"notes": ["In 10²¹ V/m², Vzz comes out as −4.11 (asymmetry 0.73) at U. That isn't given as a value, since the f shell may be partly filled, and this calculation can't be relied on for which of its orbitals are filled.", "By Löwdin's projections, Sb1's p orbital along the axis of Vzz holds 0.97 electrons, and the two across it 1.21 each on average; Sb2's p orbital along the axis of Vzz holds 1.17 electrons, and the two across it 1.21 each on average. These counts move charge from anions to cations, so they compare only between sites with like neighbours, and to about 0.03 electron. In our tests such counts followed large changes of a gradient, but not always those of about 10%.", "At V, a coarser mesh of k-points may change the gradient by up to a quarter, or by 0.04 × 10²¹ V/m² where it is small.", "Where the asymmetry is near 1, Vzz's sign and axis say little.", "The remaining notes are on the crystal's structure and ground state.", "The ground state's moments on uranium are the spins alone, without the orbital moments that spin–orbit coupling brings. The real moments on uranium, and their order, may be quite different, and in many such metals they vanish."]}, "run_times": {"this_property": ["r²SCAN single point with electric field gradients, 2 runs (18 atoms, spin-polarised): 1.9 min (216 k-points) and 2.7 min (490 k-points) on 16 vCPUs (AMD EPYC).", "r²SCAN single point (18 atoms, 216 k-points, spin-polarised): 2.1 min on 16 vCPUs (AMD EPYC).", "Together these used 1.8 vCPU-hours."]}}